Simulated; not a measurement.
{"kind": "a ferroelectric domain wall's energy and its barrier to moving", "material": "AlP", "phase": "wurtzite (P6₃mc), whose non-polar parent has flat hexagonal layers. That phase is assumed, and needn't be the stable one, nor switch in practice", "condition": "a bulk crystal strained across its polar axis, by +3% in both directions, with c relaxed, as in a film", "wall": "180° wall on (11-20), the armchair inversion boundary", "method": "Plane-wave PAW DFT at 0 K, with no applied field and no zero-point energy, in our DFT code, whose builds are named with the runs below. The main method is r²SCAN+rVV10, on whose forces the structures were relaxed. The periodic cell has 60 sites and two walls, and is 30 Å long. Its first two vectors are the single domain's, and its third was free, under that domain's own stress, so that the energies are enthalpies. The two domains were joined at a plane and relaxed, from 3 starts. The learned potential PET-MAD then relaxed 15 shaken or shifted copies of one wall, and found no other low form that passed our tests. The step is a climbing elastic band of 7 images, on which one wall moves by 1.99 Å to its next like place, everywhere at once. PET-MAD relaxed 4 starting paths, and DFT 2 of them, with steps that the potential proposed. All that was done again in r²SCAN and PBEsol, each from its own relaxed crystal. The values in LDA and HSE06 are single points on the main method's structures, stretched to each one's own lattice, which tend to agree better than separate relaxations would. Our DFT code's energies are on a 3×3×1 k-mesh through Γ, where the relaxations had it shifted, at a cutoff of 300 eV. Its search for lower electronic states was on for each of those points, which were closed shells, without spin. A real wall moves far more easily, by small nuclei and with the help of heat.", "numerical_checks": "In a few early wurtzites and PbTiO₃, VASP's wall energies and barriers on the same structures lay within 3% of these. In 19 walls a search three times as wide changed no energy by over 0.1%, and lowered no barrier by over 3.4 mJ/m² (7%). In short cells of 17 wurtzites and PbTiO₃ the RPA's wall energies lay 3 to 14% over r²SCAN's, and its barriers within 9%. In AgI, CuI and CuBr its energies were 25 to 290% higher, and its barriers up to 41%. In nine fluorites its energies lay within 3%, but for the Pbca wall's, which were about 10 mJ/m² (35 to 71%) lower, and its barriers were up to 54% higher. In longer cells GaN's values moved by under 1%, and the energy and barrier of PbTiO₃'s 90° wall by 1.5 and 11%.", "series": ["The 180° wall on (11-20), the armchair inversion boundary, in bulk AlP that is strained across its polar axis, changing the biaxial strain"], "lab_check": "No measured barrier or binding energy was found, nor any directly measured wall energy, so those are unchecked. The main method met five of six marks on walls' structure and gap, which were set beforehand. At GaN's (10-10) wall one domain's Ga layers lie 7.5 pm along c from the other's N layers, against a measured 8 ± 1 (7% less), and the wall expands by 4.7 pm, against 0 ± 4, which is the miss (1.7% of the planes' spacing; Labat et al., doi:10.1021/acsnano.5b03857). That plane is lower than (11-20), as is seen. The gap there is unchanged within 0.4%, where luminescence suggests a fall of 0.55% (arXiv:1607.04036). That met its mark only barely, so small changes of a gap shouldn't be trusted. In GaN with 31% Sc, the steps between facing columns are 2% larger for the metals, and 15% smaller for N, than those imaged in a film that its authors modelled at that share (arXiv:2312.08645).", "wall_energy_mJ_per_m2": {"r²SCAN+rVV10": 199.3, "r²SCAN": 188.5, "PBEsol": 182.1, "LDA": 193.1, "HSE06": 188.0}, "barrier_to_one_step_mJ_per_m2": {"r²SCAN+rVV10": 217.2, "r²SCAN": 219.3, "PBEsol": 195.4, "LDA": 201.3, "HSE06": 217.2}, "agreement": "The methods agree on the sign of the wall's energy, and span 9% of the largest value. The methods agree on the sign of the barrier, and span 11% of the largest value.", "frame": "The wall lies in the xy plane, with the domain A above it and B below, and a step moves it upwards, so that B grows. From the non-polar parent, A's cations are shifted against its anions towards +x, and B's towards −x, and at a 90° wall both towards +z as well. A row is a line of atoms along x.", "in_r²SCAN+rVV10": {"single_domain": {"lattice_Å": {"a": 3.975, "c": 6.258}, "tensile_stress_GPa": {"a": 5.6, "c": 0.0}, "change_of_polarisation_as_the_wall_passes_by_Berry_phases_µC_per_cm2": 173.4}, "expansion_across_the_wall_pm": 7, "offset_of_A's_cation_lattice_from_B's_along_x_and_y_pm": [99, 0], "rows_across_the_wall": {"columns": "element, height above the wall (Å), shift along x (Å) from the middle of its three anions in the basal plane and the two along c", "rows": ["Al -7.0 -0.746", "Al -7.0 -0.746", "Al -5.0 -0.748", "Al -5.0 -0.748", "Al -3.0 -0.748", "Al -3.0 -0.748", "Al -1.0 -0.649", "Al -1.0 -0.649", "Al 1.0 0.649", "Al 1.0 0.649", "Al 3.0 0.748", "Al 3.0 0.748", "Al 5.0 0.748", "Al 5.0 0.748", "Al 7.0 0.746", "Al 7.0 0.746"]}, "bonds_and_charges": {"about": "An ion's neighbours are the counter-ions within 1.27 times the mean of its three shortest bonds.", "in_a_domain": {"Al": {"ions_by_number_of_neighbours": {"4": 2}, "shortest_mean_longest_bond_Å": [2.382, 2.406, 2.413], "least_and_most_Bader_charge": [2.19, 2.19]}, "P": {"least_and_most_Bader_charge": [-2.19, -2.19]}}, "within_2.9_Å_of_the_wall": {"Al": {"ions_by_number_of_neighbours": {"4": 4}, "shortest_mean_longest_bond_Å": [2.388, 2.403, 2.424], "least_and_most_Bader_charge": [2.19, 2.19]}, "P": {"least_and_most_Bader_charge": [-2.2, -2.2]}}, "the_same_at_the_top_of_the_step": {"Al": {"ions_by_number_of_neighbours": {"3": 1, "4": 5}, "shortest_mean_longest_bond_Å": [2.364, 2.395, 2.425], "least_and_most_Bader_charge": [2.11, 2.2]}, "P": {"least_and_most_Bader_charge": [-2.21, -2.11]}}}, "step": {"wall's_area_in_the_cell_Å2": 43.1, "images'_energies_meV": [0, 78, 405, 581, 269, 581, 345, 50, 0], "share_of_the_step's_dipole_by_formal_charges": [0.0, 0.05, 0.16, 0.28, 0.5, 0.73, 0.87, 0.97, 1.0], "furthest_move": "Al, by 1.00 Å", "order": "The cell's 2 moving rows go one after another."}}, "in_r²SCAN": {"lattice_Å": {"a": 3.982, "c": 6.269}, "tensile_stress_GPa": {"a": 5.6, "c": 0.0}, "change_of_polarisation_as_the_wall_passes_by_Berry_phases_µC_per_cm2": 172.9}, "in_PBEsol": {"lattice_Å": {"a": 3.976, "c": 6.243}, "tensile_stress_GPa": {"a": 5.2, "c": 0.0}, "change_of_polarisation_as_the_wall_passes_by_Berry_phases_µC_per_cm2": 172.6}, "band_edges": {"about": "On the k-mesh, with the potentials lined up in the middles of the domains.", "r²SCAN+rVV10": {"gap_of_a_single_domain_eV": 2.21, "gap_of_the_cell_with_walls_eV": 2.119, "shifts_of_its_valence_and_conduction_edges_eV": [0.07, -0.02]}, "HSE06": {"gap_of_a_single_domain_eV": 2.513, "gap_of_the_cell_with_walls_eV": 2.426, "shifts_of_its_valence_and_conduction_edges_eV": [0.08, -0.01]}}, "structure_in_r²SCAN+rVV10": {"about": "The atoms within 5.5 Å of the plane where the domains were joined, in Å.", "cell": [[6.258, 0.0, 0.0], [0.0, 6.885, 0.0], [-0.001, 3.44, 29.962]], "atoms": ["Al -0.588 2.185 -5.003", "Al 2.541 4.473 -5.003", "P 0.159 4.480 -5.000", "P 3.288 2.178 -5.000", "Al -0.588 5.636 -3.015", "Al 2.541 1.022 -3.015", "P 0.164 1.038 -3.019", "P 3.293 5.620 -3.018", "Al -0.593 2.209 -1.056", "Al 2.536 4.449 -1.056", "P 0.148 4.483 -1.042", "P 3.277 2.176 -1.042", "Al 0.413 5.651 1.065", "Al 3.542 1.007 1.065", "P -0.327 1.040 1.051", "P 2.801 5.618 1.051", "Al 0.408 2.193 3.024", "Al 3.537 4.464 3.024", "P -0.344 4.479 3.027", "P 2.785 2.178 3.027", "Al 0.408 5.626 5.013", "Al 3.537 1.030 5.012", "P -0.339 1.036 5.009", "P 2.790 5.620 5.009"]}, "run_times": ["r²SCAN+rVV10 relaxation of the unit cell in our DFT code, with starts or steps proposed by the learned potential PET-MAD, and its Berry phases, 2 runs (4 atoms): 19 to 37 s each on 8 vCPUs (AMD EPYC, Intel Xeon).", "r²SCAN+rVV10 relaxations and elastic bands of a clean wall in our DFT code, with starts or steps proposed by the learned potential PET-MAD (60 atoms): 345 s on 16 vCPUs (AMD EPYC).", "r²SCAN+rVV10 single points in our DFT code, with a search for lower electronic states (60 atoms): 20 s on 16 vCPUs (AMD EPYC).", "LDA relaxation of the unit cell in our DFT code, with starts or steps proposed by the learned potential PET-MAD, and its Berry phases, 2 runs (4 atoms): 44 to 110 s each on 8 vCPUs (Intel Xeon).", "LDA single points in our DFT code, with a search for lower electronic states (60 atoms): 13 s on 16 vCPUs (AMD EPYC).", "HSE06 relaxation of the unit cell in our DFT code, with starts or steps proposed by the learned potential PET-MAD, 2 runs (4 atoms): 43 to 102 s each on 8 vCPUs (Intel Xeon).", "HSE06 single points in our DFT code, with a search for lower electronic states (60 atoms): 15 s on one H100.", "r²SCAN relaxation of the unit cell in our DFT code, with starts or steps proposed by the learned potential PET-MAD, and its Berry phases, 2 runs (4 atoms): 16 to 29 s each on 8 vCPUs (AMD EPYC).", "r²SCAN relaxations and elastic bands of a clean wall in our DFT code, with starts or steps proposed by the learned potential PET-MAD (60 atoms): 344 s on 16 vCPUs (AMD EPYC).", "r²SCAN single points in our DFT code, with a search for lower electronic states (60 atoms): 34 s on 16 vCPUs (Intel Xeon).", "PBEsol relaxation of the unit cell in our DFT code, with starts or steps proposed by the learned potential PET-MAD, and its Berry phases, 2 runs (4 atoms): 33 to 37 s each on 8 vCPUs (Intel Xeon).", "PBEsol relaxations and elastic bands of a clean wall in our DFT code, with starts or steps proposed by the learned potential PET-MAD (60 atoms): 213 s on 16 vCPUs (AMD EPYC).", "PBEsol single points in our DFT code, with a search for lower electronic states (60 atoms): 11 s on 16 vCPUs (AMD EPYC)."]}